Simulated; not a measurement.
{"formula": "MnCu7Zn4", "space_group": "P-1", "property": "plasma frequency and Fermi velocity", "method": {"name": "r²SCAN", "program": "The DFT code and BoltzTraP2 26.3.1", "known_error": "In our tests on 28 metals, its plasma frequencies missed the measured ones by 13% in the median and were mostly too high, most of all in the magnets Fe and FeSn, at 1.7 and 2.6 times the measured."}, "notes": ["BoltzTraP2 interpolated the bands from 8506 irreducible k-points. The sums over the Fermi surface are at 300 K, without spin–orbit coupling. The plasma frequency is Drude's, unscreened. All electrons are taken to have one mean free path λ, which isn't calculated. Correlations that make electrons heavier are left out.", "These are the figures of the magnetic order that is given, and can change much with that order.", "The remaining notes are on the crystal's structure and ground state.", "r²SCAN can give a metal moments that are too large, or that the real one lacks, and can choose the wrong order."], "structure": {"cell": {"a": 4.54, "b": 5.155, "c": 6.824, "alpha": 101.23, "beta": 107.91, "gamma": 89.87}, "sites": [["Mn", "1a", 0, 0, 0], ["Cu", "1c", 0, 0.5, 0], ["Cu", "2i", 0.1677, 0.9187, 0.6652], ["Cu", "2i", 0.3328, 0.3311, 0.334], ["Cu", "2i", 0.5001, 0.25, 0.0013], ["Zn", "2i", 0.1695, 0.4263, 0.6743], ["Zn", "2i", 0.3359, 0.8291, 0.333]], "relaxed_in": "r²SCAN", "starting_structure": "a calculated one from the Alexandria database"}, "values": {"plasma_frequency_eV": 5.02, "rms_fermi_velocity_1e5_m_per_s": 6.73, "resistivity_times_mean_free_path_1e-16_ohm_m2": 14.3, "lowest_plasma_frequency_eV": 4.32, "highest_plasma_frequency_eV": 5.48, "resistivity_times_mean_free_path_along_best_axis_1e-16_ohm_m2": 12.4, "resistivity_times_mean_free_path_along_worst_axis_1e-16_ohm_m2": 18.3}, "ground_state": {"method": "r²SCAN", "program": "dft", "energy_above_hull_meV_per_atom": 23, "magnetic_order": "antiferromagnetic"}, "notes_on_the_results": {"notes": ["The plasma frequency is 5.48 eV at 21° from the normal to the ac plane, 5.18 at 19° from [11−1] and 4.32 at 9° from [101], with a root mean square of 5.02. On their own k-mesh, these sums have 0.26 states per eV and atom at the Fermi level.", "The resistivity times λ is 12.4 × 10⁻¹⁶ Ω m² at 21° from the normal to the ac plane, 13.3 at 21° from [11−1] and 18.3 at 7° from [101], with a harmonic mean of 14.3."]}, "run_times": {"this_property": ["r²SCAN single point with band energies, 65 runs (24 atoms, 336 k-points, spin-polarised): from 91 s to 7.2 min (both of those: bands at 236 k-points) on 16 vCPUs, summing to 3.2 h.", "BoltzTraP2, band interpolation and Boltzmann transport, 4 runs (24 atoms, 20 bands): from 9 s (124 irreducible k-points) to 49 s (2,902 irreducible k-points) on 4 vCPUs, summing to 83 s.", "BoltzTraP2, band interpolation and Boltzmann transport (24 atoms, 20 bands, 8,506 irreducible k-points): 4.4 min on 32 vCPUs (AMD EPYC).", "Together these used 54 vCPU-hours."]}}